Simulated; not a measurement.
{"formula": "Ba2ZnTaO6", "space_group": "Fm-3m", "property": "optical response and colour of a metal", "method": {"name": "r²SCAN", "program": "dft", "known_error": "In our tests on 21 metals, its reflectance near 633 nm missed the measured one by 4 percentage points in the median, but by 19 to 28 in copper, TiN and AuAl₂, and in an earlier test by 38 in VN."}, "notes": ["The spectrum is that of independent particles, without local fields or spin–orbit coupling. The free electrons' damping isn't calculated, but taken as 0.1 eV. The transitions between bands are smeared by 0.1 eV, and their lifetimes, which would smooth peaks and dips, are left out.", "A reflectance is a flat surface's at normal incidence, and the colour is that of its mirror reflection in daylight. They and ε are means over polarisations. The film is free-standing and has that mean ε, and the sunlight is AM1.5G. The sphere is far smaller than the wavelength, and a value for a range is a mean over photon energy. The dip is the lowest clear local minimum from 390 to 750 nm, and its place is only rough.", "These are the figures of the magnetic order that is given, and can change much with that order. The plasma energy and colour can be far off if the moments are false.", "The lowest plasmon is taken as the first energy at which ε₁ rises through zero with an ε₂ under 2, or under 5 if that zero is sharp. The strongest peak of energy loss can lie far higher.", "The remaining notes are on the crystal's structure and ground state.", "r²SCAN can give a metal moments that are too large, or that the real one lacks, and can choose the wrong order."], "caution": "The crystal's structure or ground state is in some doubt; see the notes after the results.", "structure": {"cell": {"a": 8.163}, "sites": [["Ba", "8c", 0.25, 0.25, 0.25], ["Zn", "4a", 0, 0, 0], ["Ta", "4b", 0.5, 0.5, 0.5], ["O", "24e", 0.2567, 0, 0]], "relaxed_in": "r²SCAN", "starting_structure": "a calculated one from the Alexandria database"}, "values": {"unscreened_plasma_energy_of_free_electrons_eV": 2.42, "lowest_plasmon_eV": 1.61, "interband_onset_eV": null, "width_of_clear_window_above_plasmon_eV": 0.01, "reflectance_percent": {"450 nm": 8, "550 nm": 4, "633 nm": 1, "650 nm": 2}, "permittivity_at_633_nm": {"ε1": 0.97, "ε2": 0.29}, "dip_in_reflectance": {"wavelength_nm": 620, "reflectance_percent": 0}, "interband_ε2": {"0.5 eV": 13, "0.75 eV": 4.7, "1 eV": 1.7, "1.25 eV": 2.1, "1.5 eV": 1.1, "2 eV": 0.12, "3 eV": 0.27, "5 eV": 0.45}, "colour_CIELAB": {"L*": 22, "a*": -7, "b*": -19, "C*": 20}, "sunlight_absorbed_by_an_opaque_piece_percent": 71, "daylight_through_a_10_nm_film_percent": 98, "absorption_of_a_small_sphere_in_water_um2_per_um3": {"400 to 700 nm": 2.3, "700 to 1350 nm": 30}, "mean_interband_ε2_from_800_to_2500_nm": 3.8}, "ground_state": {"method": "r²SCAN", "program": "dft", "energy_above_hull_meV_per_atom": 82, "magnetic_order": "ferromagnetic"}, "notes_on_the_results": {"notes": ["With the transitions between bands, the lowest plasmon lies at 1.61 eV, where the mean ε₁ rises through zero and ε₂, with the free electrons' part, is 1.1.", "Up to 8 eV, the mean ε₂ of the transitions between bands has local peaks of 2.6 at 1.3 eV, 0.33 at 2.9 eV and 6.1 at 6.2 eV. It is already over 1 at 0.3 eV, the lowest energy that is looked at, so no onset is given. But it falls under 1 higher up. Counting only energies below 5 eV, it stays there longest from 1.74 eV, and that stretch ends at 5.10 eV. It stays under 1 from the plasmon up to 1.62 eV, which is a clear window of 0.01 eV, less than the transitions are smeared by.", "Between 0.5 and 5 eV, a small sphere of it in water absorbs with its most prominent peak at 1.10 eV, where its cross-section for each volume is 63 μm² per μm³ and ε is −3.4 + 1.9i. The sphere's plasmon needs ε₁ near −3.5 and a small ε₂.", "The remaining notes are on the crystal's structure and ground state.", "The crystal's carriers and moments are those of holes in its anions' p bands. A functional without exact exchange spreads such holes too far, and so can a hybrid on the same symmetric structure. A real crystal would probably trap them, on single anions or in bonds between two, and not be a magnetic metal.", "The moments vanish in a run with spin–orbit coupling, so the magnetic order that is given may exist only without it."]}, "run_times": {"this_property": ["r²SCAN single point with independent-particle optics (10 atoms, 9×9×9 k-mesh, 99 bands, k·p interpolation between the k-points, spin-polarised): 64 s on 4 vCPUs (AMD EPYC)."]}}